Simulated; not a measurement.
{"formula": "FeCo2Pd6", "space_group": "C2/m", "property": "band gap", "method": {"name": "HSE06, without phonons or spin–orbit coupling", "program": "dft", "known_error": "In our tests HSE06 closed several narrow gaps, of up to 0.3 eV, and an optical one of 0.75 eV. A zero can also be false where the real crystal has a lower symmetry."}, "notes": ["The remaining notes are on the crystal's structure and ground state.", "r²SCAN puts the magnetic metals Cr, Fe and Co too low in energy beside many of their compounds, so one that has been made can seem unstable, most of all where that element is among its competing phases.", "r²SCAN can give a metal moments that are too large, or that the real one lacks, and can choose the wrong order."], "structure": {"cell": {"a": 8.718, "b": 3.936, "c": 7.961, "beta": 113.2}, "sites": [["Fe", "2a", 0, 0, 0], ["Co", "4i", 0.3073, 0, 0.1047], ["Pd", "4i", 0.018, 0, 0.6866], ["Pd", "4i", 0.3285, 0, 0.4398], ["Pd", "4i", 0.3557, 0, 0.803]], "relaxed_in": "r²SCAN", "starting_structure": "a calculated one from the Alexandria database"}, "values": {"band_gap_eV": 0.0}, "ground_state": {"method": "r²SCAN", "program": "dft", "energy_above_hull_meV_per_atom": 40, "band_gap_eV": 0.0, "magnetic_order": "ferromagnetic"}, "notes_on_the_results": {"notes": ["Neither spin has a gap at the Fermi level in HSE06."]}, "run_times": {"this_property": ["HSE06 single point with band energies (9 atoms, 144 k-points, bands at 14 k-points, spin-polarised): 90 s on 16 vCPUs (AMD EPYC).", "HSE06 single point (9 atoms, 144 k-points, spin-polarised): 63 s on 16 vCPUs (AMD EPYC).", "Together these used 41 vCPU-minutes."]}}